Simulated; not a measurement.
{"formula": "Cu2AmO2(PO4)2", "space_group": "C2/m", "property": "relaxed structure and formation energy", "method": {"name": "r²SCAN", "program": "dft", "known_error": "On compounds of Pa to Cm in our tests, with or without rVV10, it missed over 50 measured formation enthalpies by 0.07 to 0.08 eV per atom and 147 volumes by 2.2% on average."}, "notes": ["DFT took every step of the relaxation. No distortion of lower symmetry was looked for, except any that an order of spins or orbitals brings, so the crystal may be unstable against one.", "The values with spin–orbit coupling rest on a further run, with no atom moved and the spins started along c. All the others leave it out. With Pa to Cm we haven't tested the coupling's effect on the formation energy against measurement, and it can differ much between functionals and between programs.", "The hull is built from a list of measured and predicted phases of these elements, in the same method. Most of those were relaxed by a learned potential and then loosely by DFT, which in a few left the potential's cell as it was.", "In our tests the cohesive energies of 22 transition metals missed by 0.4 eV per atom on average, and a compound carries its elements' errors in proportion.", "In our tests the cohesive energies of Th to Cm missed by up to 1 eV per atom.", "The density takes Am's mass number as 243.", "A label such as O1 counts that element's sites, in the structure's order.", "Our list of phases has no other structure of this formula, so none was compared.", "Nearly all the compounds of Am from which the hull is built are copies of like elements' compounds, so a missing competing phase is likelier than usual.", "A partly filled 5f shell has several states in r²SCAN, and a calculation can end in one that is up to 0.1 eV per atom above the lowest, with another gap and another ranking of the magnetic orders. In our tests against measurement, r²SCAN bound trivalent americium too weakly, by about 0.8 eV for each Am atom, and tetravalent by 0.4. So it can make americium divalent where it really isn't.", "The moments on americium are the spins alone, without the orbital moment. In trivalent americium, the usual kind, the orbital moment cancels the spin, so americium may really have no moment.", "Americium has no stable isotope, so this crystal is radioactive.", "Its gap is called direct or indirect in the zone of the magnetic cell, which is twice as large as the crystal's primitive cell and folds its bands. r²SCAN puts the filled 5f levels of americium too high and the empty ones too low, so the real gap may be much wider than r²SCAN's, as it was by 1.5 to 2 eV in our tests of three dioxides.", "r²SCAN can choose the wrong magnetic order, or give one to a crystal that really has none."], "values": {"formation_energy_eV_per_atom": -1.944, "energy_above_hull_meV_per_atom": 32, "cohesive_energy_eV_per_atom": 4.96, "band_gap_eV": 1.21, "gap_is_direct": true, "least_direct_gap_eV": 1.21, "density_g_per_cm3": 5.02, "volume_Å3_per_atom": 13.07, "magnetic_order": "antiferromagnetic", "kind_of_order_is_decided_in_this_method": true, "net_moment_μB_per_formula_unit": 0.0, "formation_energy_with_spin_orbit_eV_per_atom": -1.985, "band_gap_with_spin_orbit_eV": 1.25, "dimensions_of_bonding": 3, "is_polar": false, "nearest_neighbours_Å": {"P–O": 1.51, "Am–O": 1.75, "Cu–O": 1.95}, "neighbours": {"Cu": "6 O (2 at 1.95, 2 at 1.96 and 2 at 2.71 Å) [CuO₄ square, angles 79 to 101°; 4 more O at 3.25 to 3.32 Å]", "Am": "6 O (2 at 1.75 and 4 at 2.27 Å, the nearest two 180° apart) [AmO₆ octahedron, uneven bonds]", "P": "4 O (2 at 1.51 and 2 at 1.57 Å)", "O1": "1 Am at 1.75 Å and 2 Cu at 2.71 Å", "O2 and O3": "1 P at 1.57 Å and 2 Cu at 1.95 to 1.96 Å", "O4": "1 P at 1.51 Å and 1 Am at 2.27 Å"}, "shortest_distances_of_other_pairs_Å": {"Cu–Cu": 2.91, "Cu–Am": 3.99}, "lowest_mixture_of_other_formulas": [{"formula": "Cu3(PO4)2", "space_group": "P-1", "share_of_atoms": 0.433, "formation_energy_eV_per_atom": -1.667, "structure_is_from": "the Materials Project"}, {"formula": "AmPO4", "space_group": "P2_1/c", "share_of_atoms": 0.4, "formation_energy_eV_per_atom": -2.998, "structure_is_by_analogy": true}, {"formula": "O2", "space_group": "C2/m", "share_of_atoms": 0.089, "formation_energy_eV_per_atom": -0.028, "structure_is_from": "the Materials Project"}, {"formula": "Cu3O4", "space_group": "P2_1/c", "share_of_atoms": 0.078, "formation_energy_eV_per_atom": -0.668, "structure_is_by_analogy": true}], "energy_above_that_mixture_meV_per_atom": 32}, "structure": {"cell": {"a": 13.934, "b": 5.825, "c": 5.008, "beta": 105.33}, "sites": [["Cu", "4e", 0.25, 0.25, 0], ["Am", "2c", 0, 0, 0.5], ["P", "4i", 0.3476, 0, 0.5732], ["O", "4i", 0.0809, 0, 0.8322], ["O", "4i", 0.2797, 0, 0.2671], ["O", "4i", 0.2756, 0, 0.7674], ["O", "8j", 0.0924, 0.2815, 0.3745]], "relaxed_in": "r²SCAN", "before_relaxation": {"source": "a guess, made by putting other elements into another crystal's structure, with its cell estimated from like compounds, by learned potentials and a fit to DFT's volumes", "space_group": "C2/m", "cell": {"a": 14.231, "b": 5.792, "c": 5.069, "beta": 106.28}, "sites": [["Cu", "4e", 0.25, 0.25, 0], ["Am", "2c", 0, 0, 0.5], ["P", "4i", 0.3489, 0, 0.5773], ["O", "4i", 0.0912, 0, 0.8384], ["O", "4i", 0.2793, 0, 0.276], ["O", "4i", 0.2833, 0, 0.7786], ["O", "8j", 0.0896, 0.2812, 0.3748]]}}, "notes_on_the_results": {"notes": ["Through its 6 O, Cu shares faces with 2 Cu, and corners with 2 Am and 4 P. Through its 6 O, Am shares corners with 4 Cu and 4 P. Through its 4 O, P shares corners with 4 Cu and 2 Am.", "The formation energy is relative to fcc Cu, distorted double hcp Am (antiferromagnetic in r²SCAN, unlike the real metal), black P (measured enthalpies usually start from red P or else from white P, which lies higher) and O₂ molecules.", "The relaxed crystal is itself among the listed phases, one built by analogy with a form of Cu₂UP₂O₁₀."]}, "run_times": {"relaxation_and_ground_state": ["r²SCAN single point, 6 runs (15 atoms): from 17 s (60 k-points, light settings) to 66 s (48 k-points, spin-polarised) on 4 vCPUs (Intel Xeon), summing to 3.9 min.", "r²SCAN single point, 23 runs (spin-polarised): from 20 s (15 atoms, 60 k-points, light settings) to 2.9 min (30 atoms, 36 k-points, light settings) on 16 vCPUs (Intel Xeon), summing to 28 min.", "r²SCAN relaxation, 2 runs (spin-polarised): 2.8 min (15 atoms, 96 k-points, 14 steps) and 3.5 min (30 atoms, 30 k-points, 8 steps) on 16 vCPUs (Intel Xeon).", "r²SCAN single point with band energies, 3 runs (30 atoms, spin-polarised): from 76 s (25 k-points, bands at 11 k-points) to 4.8 min (108 k-points, bands at 64 k-points) on 16 vCPUs (Intel Xeon), summing to 9.4 min.", "r²SCAN+SOC single point with band energies (30 atoms, 25 k-points, bands at 11 k-points): 6.4 min on 16 vCPUs (Intel Xeon).", "Together these used 14 vCPU-hours."]}}